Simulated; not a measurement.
{"formula": "RbHg2InI4", "space_group": "P1", "property": "Bader charges", "method": {"name": "r²SCAN+rVV10, with Bader's analysis of the density", "program": "our DFT code", "known_error": "In our tests on over 100 crystals, our DFT code's and VASP's mean charges of an element differed by 0.01 e in the median, and by about 0.3 e at most, in perchlorates, where our DFT code's match a calculation with all the electrons."}, "notes": ["A Bader charge is not an oxidation state: in a salt it's usually smaller, and in an alloy it also counts how the atoms share the space.", "Our own script averages the atoms' charges, and gives any maximum of the density on a bond between two like atoms of a non-metal or metalloid to those atoms.", "The values leave out spin–orbit coupling.", "The remaining notes are on the crystal's structure and ground state.", "The gap of a halide in r²SCAN+rVV10 is typically 25 to 35% too narrow, by our tests."], "structure": {"cell": {"a": 7.378, "b": 7.074, "c": 7.233, "alpha": 86.72, "beta": 78, "gamma": 65.17}, "sites": [["Rb", "1a", 0, 0, 0], ["Hg", "1a", 0.1717, 0.452, 0.7821], ["Hg", "1a", 0.652, 0.3456, 0.707], ["In", "1a", 0.5306, 0.7199, 0.2592], ["I", "1a", 0.1766, 1.0041, 0.475], ["I", "1a", 0.49, 0.3541, 0.2478], ["I", "1a", 0.5527, 0.874, 0.8999], ["I", "1a", 0.8827, 0.6583, 0.3629]], "relaxed_in": "r²SCAN+rVV10", "starting_structure": "a calculated one from the Alexandria database"}, "values": {"mean_charges_e": {"Rb": 0.84, "Hg": -0.03, "In": 1.12, "I": -0.47}, "mean_basin_volumes_Å3": {"Rb": 30.4, "Hg": 41.9, "In": 21.0, "I": 49.7}}, "ground_state": {"method": "r²SCAN+rVV10", "program": "our DFT code", "energy_above_hull_meV_per_atom": 95, "magnetic_order": "none"}, "run_times": {"this_property": ["Our DFT code, r²SCAN+rVV10 single point with Bader charges (8 atoms, 140 k-points): 47 s on 16 vCPUs (Intel Xeon)."]}}